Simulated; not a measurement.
{"formula": "CaLaAg4Si4", "space_group": "P4/mmm", "property": "optical response and colour of a metal", "method": {"name": "r²SCAN", "program": "dft", "known_error": "In our tests on 21 metals, its reflectance near 633 nm missed the measured one by 4 percentage points in the median, but by 19 to 28 in copper, TiN and AuAl₂, and in an earlier test by 38 in VN."}, "notes": ["The spectrum is that of independent particles, without local fields or spin–orbit coupling. The free electrons' damping isn't calculated, but taken as 0.1 eV. The transitions between bands are smeared by 0.1 eV, and their lifetimes, which would smooth peaks and dips, are left out.", "A reflectance is a flat surface's at normal incidence, and the colour is that of its mirror reflection in daylight. They and ε are means over polarisations. The film is free-standing and has that mean ε, and the sunlight is AM1.5G. The sphere is far smaller than the wavelength, and a value for a range is a mean over photon energy.", "r²SCAN puts the filled d bands of Ag too high, so any transitions from them begin too low, in a true metal by some tenths of an eV. r²SCAN misplaces the f levels of La, so the transitions from or to them are unreliable.", "The lowest plasmon is taken as the first energy at which ε₁ rises through zero with an ε₂ under 2, or under 5 if that zero is sharp. The strongest peak of energy loss can lie far higher. Over 8 eV ε₁ often grazes zero, so the plasmon can be many eV wide, and another zero could have counted. Its energy hasn't been tested against measurement."], "values": {"unscreened_plasma_energy_of_free_electrons_eV": 4.3, "least_unscreened_plasma_energy_over_polarisations_eV": 4.0, "polarisation_of_plasmon_and_onset": "none, as they are those of the mean ε", "lowest_plasmon_eV": 13.88, "interband_onset_eV": null, "reflectance_percent": {"450 nm": 45, "550 nm": 43, "633 nm": 47, "650 nm": 47}, "permittivity_at_633_nm": {"ε1": 0.53, "ε2": 15}, "interband_ε2": {"0.5 eV": 46, "0.75 eV": 29, "1 eV": 19, "1.25 eV": 14, "1.5 eV": 15, "2 eV": 14, "3 eV": 12, "5 eV": 8.4}, "colour_CIELAB": {"L*": 72, "a*": 2, "b*": -1, "C*": 2}, "sunlight_absorbed_by_an_opaque_piece_percent": 47, "daylight_through_a_10_nm_film_percent": 33, "width_of_hyperbolic_range_eV": 0.0, "absorption_of_a_small_sphere_in_water_um2_per_um3": {"400 to 700 nm": 16, "700 to 1350 nm": 8.7}, "mean_interband_ε2_from_800_to_2500_nm": 22}, "structure": {"cell": {"a": 4.279, "c": 10.598}, "sites": [["Ca", "1a", 0, 0, 0], ["La", "1d", 0.5, 0.5, 0.5], ["Ag", "4i", 0, 0.5, 0.2454], ["Si", "2g", 0, 0, 0.3902], ["Si", "2h", 0.5, 0.5, 0.1083]], "relaxed_in": "r²SCAN", "starting_structure": "a calculated one, made by putting other elements into a structure from the Materials Project or the Crystallography Open Database and relaxing it with the learned potential PET-OMat"}, "ground_state": {"method": "r²SCAN", "program": "dft", "energy_above_hull_meV_per_atom": 2, "magnetic_order": "none"}, "notes_on_the_results": {"notes": ["The free electrons' plasma energy is 4.30 eV (4.4 across c and 4.0 along c). The mean ε₁ first rises through zero at 1.37 eV, but with an ε₂ of 15 that is too damped to count as a plasmon. The lowest zero that is sharp, or has little loss, is the plasmon at 13.88 eV.", "The mean ε₂ of the transitions between bands is already over 1 at 0.3 eV, the lowest energy that is looked at, so no onset is given. A clear window, in which it stays under 1 just above the plasmon, is looked for only where the plasmon lies under 5 eV.", "At 633 nm, by axis, ε is 2.3 + 12i across c and −3.1 + 22i along c. Depending on the polarisation, it reflects 42% across c and 58% along c, a contrast of 16 points.", "The absorption of a small sphere of it in water has no strong, clear peak between 0.5 and 5 eV, but rises to 57 μm² per μm³ by 5 eV. The sphere's plasmon needs ε₁ near −3.5 and a small ε₂.", "From 1.74 eV to 3.98 eV, ε₁ is negative for one polarisation and positive for another, and that is the widest of several such stretches. But to count as hyperbolic it has to be larger in size than ε₂ in both, and no such range is 0.05 eV wide. Within that stretch it comes nearest at 2.92 eV, where ε is 4.6 + 12i across c and −4.4 + 11i along c."]}, "run_times": {"this_property": ["r²SCAN single point with independent-particle optics (10 atoms, 294 k-points, 74 empty bands, k·p interpolation between the k-points): 16 min on 4 vCPUs (AMD EPYC)."]}}